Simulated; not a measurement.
{"formula": "Co2B2O5", "space_group": "P-1", "property": "surface energy and band edges", "of": {"face": "(1 0 -1)", "termination": "O, with CoB at 0.39 Å beneath it as cut"}, "method": {"name": "r²SCAN+U (U = 2.3 eV on Co) on a slab, with HSE06 for the band edges that are marked so", "program": "dft", "known_error": "Magnets with a gap are untested, and on ten faces of other crystals ionisation energies were on average 0.8 eV too low in r²SCAN and 0.4 eV off in HSE06, and up to 1.7 and 1.1 too low. No slab in those tests had a U."}, "notes": ["The slab was started in the crystal's magnetic order, and no other was tried at the face.", "The band edges are the crystal's own, and leave out the face's states in the gap.", "The moments are sizes, for each element's outermost atoms, however deep those lie. Each is within a sphere whose radius is about 0.4 of its atom's shortest bond, so a change in that bond at the face changes the value by that alone.", "The cut parts a slightly buckled plane of atoms, and a face that ends in the whole plane can have very different values.", "The cut breaks 13.7 Co–O (2.00 to 2.27 Å) bonds per nm², for the two new faces together.", "The slab is bare and stoichiometric. A learned potential (PET-OMat) chose its cut and starting positions, from which r²SCAN+U relaxed it, with its middle held. A reconstruction may have been missed.", "The remaining notes are on the crystal's structure and ground state.", "In our tests on oxides, the gap in r²SCAN with a U missed measured ones by 0.5 eV on average, and was about as often too wide as too narrow.", "r²SCAN+U can choose the wrong magnetic order, or give one to a crystal that really has none."], "caution": "Some of these results are doubtful; see the notes after them.", "structure": {"cell": {"a": 3.173, "b": 6.168, "c": 9.256, "alpha": 104.41, "beta": 90.57, "gamma": 92.02}, "sites": [["Co", "2i", 0.2284, 0.2175, 0.3593], ["Co", "2i", 0.2633, 0.6278, 0.8996], ["B", "2i", 0.1652, 0.1176, 0.8296], ["B", "2i", 0.1994, 0.6823, 0.354], ["O", "2i", 0.0617, 0.8618, 0.2992], ["O", "2i", 0.2416, 0.4783, 0.2558], ["O", "2i", 0.238, 0.3011, 0.945], ["O", "2i", 0.271, 0.7209, 0.5017], ["O", "2i", 0.2834, 0.9057, 0.8173]], "relaxed_in": "r²SCAN+U (U = 2.3 eV on Co)", "starting_structure": "a measured one from the Crystallography Open Database", "slab": {"atoms": 216, "thickness_A": 18.0, "surface_cell": {"a": 10.17, "b": 12.34, "gamma": 111.7}}}, "values": {"surface_energy_J_per_m2": 0.68, "ionisation_energy_eV": 6.06, "electron_affinity_eV": 2.69, "ionisation_energy_hse06_eV": 6.57, "electron_affinity_hse06_eV": 2.05, "gap_at_face_eV": 3.16, "empty_surface_states_below_conduction_bottom_eV": 0.21, "tensile_surface_stress_averaged_over_directions_N_per_m": 0.9, "outer_atoms_move_out_from_slab_middle_A": {"O": 0.18}, "moment_within_spheres_of_topmost_atoms_μB": {"Co": 2.51}, "their_moment_within_spheres_in_the_crystal_μB": {"Co": 2.58}}, "ground_state": {"method": "r²SCAN+U", "program": "dft", "energy_above_hull_meV_per_atom": 24, "magnetic_order": "antiferromagnetic"}, "notes_on_the_results": {"notes": ["The gap at the face isn't converged with thickness: a thinner slab's is at most 2.66 eV.", "In HSE06 the crystal and the slab may have their open shells in different states, so its band edges are less sure.", "In the slab's middle, the orbitals that have a U started from the crystal's own filling. Near its faces they went on from a thinner slab's, which had started from that too. The free atoms were slightly shaken. Some or all of the outer Co ions ended in another filling than the crystal's. The outer ions' other fillings weren't searched, and one may lie lower.", "Another cut of this face gives 0.69 J/m²."]}, "run_times": {"this_property": ["The learned potential PET-OMat, first guess at the structure, which DFT may not use (36 atoms): 12 s on 4 vCPUs (AMD EPYC).", "The learned potential PET-OMat, screening and relaxations of candidate slabs, 5 runs: from 10 s (at most 96 atoms) to 17 min (at most 200 atoms, 9 faces) on 16 vCPUs (AMD EPYC), summing to 29 min.", "r²SCAN+U relaxation in a fixed cell, 11 runs (spin-polarised): from 75 s (36 atoms, 12 k-points, cell with vacuum, 6 steps) to 93 min (216 atoms, 4 k-points, cell with vacuum, 11 steps) on 16 vCPUs (Intel Xeon), summing to 4.1 h.", "r²SCAN+U single point, 15 runs (spin-polarised): from 22 s (36 atoms, 40 k-points) to 10 min (216 atoms, 4 k-points, cell with vacuum) on 16 vCPUs (Intel Xeon), summing to 52 min.", "r²SCAN+U single point with band energies, 6 runs (spin-polarised): from 17 s (36 atoms, 20 k-points, bands at 1 k-point) to 25 min (216 atoms, 4 k-points, bands at 14 k-points, cell with vacuum) on 16 vCPUs (Intel Xeon), summing to 67 min.", "HSE06 single point with band energies (36 atoms, 20 k-points, bands at 2 k-points, spin-polarised): 2.9 min on 16 vCPUs (Intel Xeon).", "HSE06 single point, 3 runs (144 atoms, 2 k-points, spin-polarised, cell with vacuum): 4.4 to 15 h each on 32 vCPUs, summing to 26 h.", "HSE06 single point (36 atoms, 8 k-points, spin-polarised, cell with vacuum): 38 min on 16 vCPUs (Intel Xeon).", "HSE06 single point, with its SCF unconverged, 2 runs (144 atoms, 2 k-points, spin-polarised, cell with vacuum): 78 to 87 min each on 32 vCPUs (Intel Xeon).", "Together these used 1045 vCPU-hours.", "These runs were for 4 cuts of its faces together."]}}